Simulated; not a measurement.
{"formula": "CsCr(SO4)2", "space_group": "P-3", "property": "magnetocrystalline anisotropy and orbital moments", "method": {"name": "r²SCAN with spin–orbit coupling, in the projected form, by second variation", "program": "dft", "known_error": "On insulators with first-row d³ or high-spin d⁵ ions in our tests, it missed the measured anisotropy by up to 0.35 meV per magnetic atom. On eight of those in the DFT code, second variation missed by up to 0.13 meV, which was half of that crystal's measured value, and gave the wrong sign for one with a tiny anisotropy. r²SCAN has no unique form for spins that can tilt. On 60 random magnets with small cells, in the DFT code but with older PAW data and coarser k-meshes, the spin–orbit part in its multicollinear form, which we trust less, differed from the projected form's by a median of 21%, and had the other sign for 6. In the projected form, second variation came within 10% of self-consistent runs for 56 of the 58 of those that had both."}, "notes": ["These values belong to the calculated collinear order, which may well not be the real one, and another order would have others.", "The anisotropy is for 0 K, and includes the dipolar energy. We haven't tested the orbital moments against measurements.", "The remaining notes are on the crystal's structure and ground state.", "In our tests on oxides, the gap in r²SCAN with a U missed measured ones by 0.5 eV on average, and was about as often too wide as too narrow.", "r²SCAN+U can choose the wrong magnetic order, or give one to a crystal that really has none."], "caution": "Some of these results are doubtful; see the notes after them.", "values": {"anisotropy_constant_MJ_per_m3": 0.0019, "anisotropy_energy_meV_per_magnetic_atom": 0.0022, "easy_axis": "c", "direction_is_clear_of_the_known_error": false, "spin_magnetisation_T": 0.19, "orbital_moments_μB": {"spins along c": {"Cr": -0.027}, "spins along a": {"Cr": -0.026}}}, "measured": ["Measured: saturation moment per atom 0.25 μB (powder, 1.8 K, magnetisation against field)."], "structure": {"cell": {"a": 4.839, "c": 8.882}, "sites": [["Cs", "1a", 0, 0, 0], ["Cr", "1b", 0, 0, 0.5], ["S", "2d", "1/3", "2/3", 0.313], ["O", "2d", "1/3", "2/3", 0.1494], ["O", "6g", 0.0667, 0.3579, 0.3684]], "relaxed_in": "r²SCAN+U (U = 1 eV on Cr)", "starting_structure": "a calculated one from the Open Quantum Materials Database"}, "ground_state": {"method": "r²SCAN+U", "program": "dft", "energy_above_hull_meV_per_atom": 0, "magnetic_order": "ferromagnetic", "kind_of_order_is_decided_in_this_method": false}, "notes_on_the_results": {"notes": ["Spin–orbit coupling is added to the collinear state by second variation. In r²SCAN the spin moments within atomic spheres are Cr 2.43 μB. This calculation leaves out the U, so its moments and gap differ from the ground state's. Without spin–orbit coupling, and on a rough k-mesh, the gap is about 3.2 eV.", "The easy axis comes out as c. Spins at right angles to it, along a, cost 0.0022 meV per magnetic atom more, so K = 0.0019 MJ/m³. K is less than semilocal functionals usually miss by in an insulator, so which direction is easier isn't settled.", "In meV per magnetic atom, the energy along a less that along c is made of +0.0194 from spin–orbit coupling in second variation and −0.0172 from the dipolar fields between the atoms (without a sample's shape). Half the change in each element's spin–orbit energy is Cs −0.0002, Cr +0.0150, S +0.0015, O +0.0031. That splits what two elements cause together equally between them, and would add up to the first part if second order were exact.", "Orbital moments are means over a site's atoms, projected on orthogonalised (Löwdin) atomic orbitals, in second variation, and positive where parallel to the atom's spin.", "The anisotropy field 2|K|/M would be 0.0251 T and the hardness 0.25, but no field, magnetic hardness or energy product is given as a value, since K's sign isn't settled.", "The dipolar part is summed over the spin density of the run without spin–orbit coupling. It leaves out each atom's field on itself, taking an atom to be all the points that lie nearest to it. With touching spheres as the atoms, it would be −0.0183 meV per magnetic atom, in place of −0.0172.", "In its projected form, r²SCAN sees the spin density only along the direction that is being tested, so a tilt of the spins away from that direction has no exchange field.", "The finest k-mesh has 600 points, with a smearing of 0.05 eV. The directions are compared by their free energies at that smearing. The PAW data and the cutoff, of 594 eV, are the defaults of the DFT code.", "The remaining notes are on the crystal's structure and ground state.", "The magnetic order is undecided, since the lowest states are too close to rank with confidence."]}, "run_times": {"this_property": ["r²SCAN single point (12 atoms, 75 k-points, spin-polarised): 11 s on 4 vCPUs (Intel Xeon).", "NumPy and SciPy, dipolar sum over the spin density: 7 s on 4 vCPUs (Intel Xeon).", "r²SCAN single point with force-theorem magnetic anisotropy, continued from the converged state (12 atoms, 75 k-points, 600-point k-mesh for the non-self-consistent bands, spin-polarised): 76 s on 4 vCPUs (Intel Xeon).", "Together these used 6.3 vCPU-minutes."]}}